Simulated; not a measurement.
{"formula": "Ce2FePt3Si4", "space_group": "P-4m2", "property": "magnetic ground state among collinear orders", "method": {"name": "r²SCAN", "program": "dft", "known_error": "On compounds of Ce, Yb and the actinides in our tests, it told rightly whether a magnet has a net moment or is an antiferromagnet in 29 of 41, and gave moments to 30 of 43 that have no magnetic order. Its competing phases and elements may have used any of our builds. Put on one zero, their energies agreed within 0.13 meV per atom in nine of ten, but about one magnetic run in fifty ended in another state."}, "notes": ["The moments are spins alone, and a site's is that within a sphere whose radius is about 0.4 of its atom's shortest bond.", "The values with spin–orbit coupling rest on a further run, with no atom moved and the spins started along c. All the others leave it out. A small change in Ce's spin doesn't show that the coupling matters little.", "r²SCAN leaves the 4f electron of trivalent Ce at the Fermi level, which can make an insulator a metal. A partly filled 4f shell has several states in r²SCAN, and a calculation can end in one that is up to 0.1 eV per atom above the lowest.", "Plain r²SCAN's moments in the antiferromagnetic metals that we tested were about right where the measured ones are large, but 1 to 2 μB too high where those are about 2 μB or less. Plain r²SCAN also gives moments, small or large, to many metals that have no magnetic order.", "The moment on Ce is the spin alone, without the orbital moment, which opposes the spin and is usually larger."], "caution": "Some of these results are doubtful; see the notes after them.", "structure": {"cell": {"a": 4.224, "c": 9.822}, "sites": [["Ce", "2g", 0, 0.5, 0.2512], ["Fe", "1a", 0, 0, 0], ["Pt", "1b", 0.5, 0.5, 0], ["Pt", "2g", 0, 0.5, 0.6225], ["Si", "1c", 0.5, 0.5, 0.5], ["Si", "1d", 0, 0, 0.5], ["Si", "2g", 0, 0.5, 0.8729]], "relaxed_in": "r²SCAN", "starting_structure": "a calculated one from the Alexandria database"}, "values": {"magnetic_order": "antiferromagnetic", "kind_of_order_is_decided_in_this_method": true, "net_moment_μB_per_formula_unit": 0.0, "site_moments_μB": {"Ce": [0.83, -0.83], "Fe": [2.54, -2.54]}, "with_spin_orbit": {"sizes_of_spin_moments_μB": {"Ce": 0.81, "Fe": 2.52}}, "without_it_on_the_same_k_points": {"sizes_of_spin_moments_μB": {"Ce": 0.84, "Fe": 2.53}}, "list_of_orders": [{"order": "the ground state's order (spins opposed in all of the Fe–Fe pairs at 4.23 Å, half of the Ce–Ce pairs at 5.72 Å and half of the Ce–Fe pairs at 3.24 Å)", "energy_meV_per_magnetic_atom": -39}, {"order": "spins opposed in half of the Fe–Fe pairs at 4.23 Å, half of the Ce–Ce pairs at 5.72 Å and 3/4 of the Ce–Fe pairs at 3.24 Å", "energy_meV_per_magnetic_atom": -23}, {"order": "spins opposed in none of the Fe–Fe pairs at 4.23 Å, all of the Ce–Ce pairs at 5.72 Å and half of the Ce–Fe pairs at 3.24 Å", "energy_meV_per_magnetic_atom": -12.2}, {"order": "Ce opposed to Fe (spins opposed in none of the Fe–Fe pairs at 4.23 Å, none of the Ce–Ce pairs at 5.72 Å and all of the Ce–Fe pairs at 3.24 Å)", "energy_meV_per_magnetic_atom": -11.7}, {"order": "parallel spins", "energy_meV_per_magnetic_atom": 0}]}, "ground_state": {"method": "r²SCAN", "program": "dft", "energy_above_hull_meV_per_atom": 0}, "notes_on_the_results": {"notes": ["By their coarse meshes of k-points, the list's energies can be several meV off.", "Fe spins are opposed in all of the Fe–Fe pairs at 4.22 Å and in none at 5.97 Å. Ce spins are opposed in all of the Ce–Ce pairs at 4.22 Å and in half at 5.73 Å. The spins form alternating (112) layers, 2.6 Å apart.", "This is the lowest state found from nine collinear starts. The list's distances and energies, per Ce or Fe atom, are from rougher runs with fewer k-points, on the structure relaxed from parallel spins. With the two compared states relaxed and with the full k-points, this state lies 43 meV per Ce or Fe atom below parallel spins. The list leaves out further states, from −3.0 up.", "In its magnetic order, a distortion strains the crystal by up to 0.4% and shifts atoms by up to 0.03 Å, which is averaged out in the structure that is given."]}}